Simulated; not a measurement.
{"formula": "In2O(PO4)", "space_group": "P-1", "property": "lattice thermal conductivity", "of": {"temperature_K": 600}, "method": {"name": "the phonons' Boltzmann equation with three-phonon, four-phonon and isotope scattering, and wave-like tunnelling between branches, on forces from r²SCAN", "program": "The DFT code, phono3py 4.13 and FourPhonon 1.3, with our own scripts for the force constants", "known_error": "In our test of r²SCAN near 300 K on 7 crystals with such strongly damped phonons, it was typically a factor of 1.4 from the measured value, and mostly too low."}, "notes": ["The conductivity is a mean over directions, for the perfect lattice as it is at 0 K, whether or not that survives to this temperature.", "The force constants were fitted to the forces in 142 randomly displaced supercells, with Born charges found by perturbation theory with r²SCAN.", "The strongest bonds set the cubic forces' share, which says little of a loosely held atom.", "The carriers' medians are weighted by the heat that each mode carries, and that of the free path needn't be the product of the other two. These medians follow whichever modes still carry the heat, so more scattering can raise them.", "Branches are counted from the lowest at each wavevector.", "The phonons' mesh has 441 wavevectors, and a listed mode's share of the heat is that of all its equivalent wavevectors together. The modes nearest Γ also stand for the longer waves that the mesh misses, so their shares, and those of the lowest frequencies, depend on the mesh. The four-phonon rates are sampled at random, so the lifetime and share of a mode that is scattered mostly that way can be far off.", "Tunnelling between branches is in the conductivity, and is left out of the shares of the heat and of the medians.", "The grains' walls are taken to scatter every phonon. The values by axis within one grain have the bulk crystal's tunnelling.", "An element's sites are numbered in the order in which the structure lists them.", "Wavevectors q are in the reciprocal axes of the conventional cell.", "The remaining notes are on the crystal's structure and ground state.", "The gap in r²SCAN is typically 20 to 30% too narrow, by our tests."], "caution": "Some of these results are doubtful; see the notes after them.", "values": {"conductivity_W_per_m_K": 2.1, "conductivity_by_axis_W_per_m_K": {"a": 2.1, "b": 2.4, "c": 1.7}, "principal_conductivities_W_per_m_K": [1.6, 1.9, 2.6], "isotopically_pure_conductivity_W_per_m_K": 2.1, "conductivity_in_100_nm_grains_W_per_m_K": 1.7, "conductivity_by_axis_within_one_100_nm_grain_W_per_m_K": {"a": 1.8, "b": 2.0, "c": 1.4}, "frequency_below_which_heat_is_carried_in_100_nm_grains_cm-1": {"50%": 60, "90%": 357}, "percent_of_heat_by_the_lowest_three_branches_in_100_nm_grains": 64, "lattice_thermal_diffusivity_mm2_per_s": 0.7, "isochoric_heat_capacity_MJ_per_m3_K": 2.94, "heat_carriers": {"median_free_path_nm": 15, "median_speed_km_per_s": 2.7, "median_lifetime_ps": 5.2, "percent_of_heat_capacity_that_carries_half_the_heat": 0.53}, "frequency_below_which_heat_is_carried_cm-1": {"50%": 54, "90%": 228}, "percent_of_heat_by_frequency_cm-1": {"0 to 100": 76, "100 to 200": 13, "200 to 300": 2, "300 to 400": 2, "400 to 500": 2, "500 to 600": 2, "over 600": 3}, "percent_of_heat_by_branch": {"1": 25, "2": 25, "3": 21, "4": 5, "5": 2, "6": 1, "7 to 48": 22}, "modes_that_carry_the_most_heat": [{"branch": 3, "at": "q = (0, 1/7, 0)", "equivalent_wavevectors": 2, "frequency_cm-1": 51, "speed_km_per_s": 6.0, "lifetime_ps": 9.8, "percent_of_heat": 3.8}, {"branch": 3, "at": "q = (0, 1/7, −1/7)", "equivalent_wavevectors": 2, "frequency_cm-1": 49, "speed_km_per_s": 5.6, "lifetime_ps": 9.0, "percent_of_heat": 3.0}, {"branch": 1, "at": "q = (0, 0, 1/7)", "equivalent_wavevectors": 2, "frequency_cm-1": 22, "speed_km_per_s": 2.8, "lifetime_ps": 35, "percent_of_heat": 2.7}, {"branch": 3, "at": "q = (0, 0, 1/7)", "equivalent_wavevectors": 2, "frequency_cm-1": 41, "speed_km_per_s": 5.2, "lifetime_ps": 9.8, "percent_of_heat": 2.6}, {"branch": 2, "at": "q = (1/9, 0, 0)", "equivalent_wavevectors": 2, "frequency_cm-1": 25, "speed_km_per_s": 3.2, "lifetime_ps": 23, "percent_of_heat": 2.4}, {"branch": 3, "at": "q = (1/9, −1/7, 0)", "equivalent_wavevectors": 2, "frequency_cm-1": 55, "speed_km_per_s": 5.6, "lifetime_ps": 7.2, "percent_of_heat": 2.2}, {"branch": 2, "at": "q = (0, 1/7, 0)", "equivalent_wavevectors": 2, "frequency_cm-1": 26, "speed_km_per_s": 3.4, "lifetime_ps": 16, "percent_of_heat": 1.9}, {"branch": 1, "at": "q = (0, 1/7, 0)", "equivalent_wavevectors": 2, "frequency_cm-1": 24, "speed_km_per_s": 2.9, "lifetime_ps": 20, "percent_of_heat": 1.8}], "heat_capacity_weighted_anharmonic_linewidth_percent_of_frequency": 4.5, "cubic_forces_at_classical_thermal_displacements_percent_of_harmonic": 19, "four_phonon_percent_of_heat_carrying_phonons_scattering": 16, "tunnelling_percent_of_conductivity": 21}, "structure": {"cell": {"a": 5.259, "b": 6.368, "c": 6.832, "alpha": 107.64, "beta": 109.26, "gamma": 95.76}, "sites": [["In", "2i", 0.0693, 0.2878, 0.0127], ["In", "2i", 0.3332, 0.8689, 0.7297], ["P", "2i", 0.334, 0.3195, 0.6042], ["O", "2i", 0.1014, 0.3064, 0.3896], ["O", "2i", 0.2085, 0.1752, 0.7112], ["O", "2i", 0.2559, 0.9865, 0.0359], ["O", "2i", 0.4216, 0.7674, 0.4375], ["O", "2i", 0.4434, 0.5639, 0.7749]], "relaxed_in": "r²SCAN", "starting_structure": "a measured one from the Crystallography Open Database"}, "ground_state": {"method": "r²SCAN", "program": "dft", "energy_above_hull_meV_per_atom": 0, "magnetic_order": "none"}, "notes_on_the_results": {"notes": ["The direction of the lowest principal value lies 21° from the normal to a and b.", "The conductivity would be 17% higher without four-phonon scattering, and unchanged in the relaxation-time approximation.", "Our own correction for the longest sound waves, which phono3py's mesh samples poorly, gives 14% of the conductivity.", "Tunnelling isn't calculated again for the mean values without four-phonon scattering, with one isotope of each element and in grains, but is held at 0.43 W/(m K).", "By the fitted force constants, the lowest optical mode at Γ is 73 cm⁻¹, with 93% of its kinetic energy on In (64% on In1 and 29% on In2); and the lowest mode of the waves that double the cell, at q = (0, 1/2, 1/2), is 52 cm⁻¹, with 80% of its kinetic energy on In (41% on In1 and 39% on In2) and 15% on O.", "At 600 K its phonons are strongly damped. Heat then also shifts their frequencies, which is left out, and can change the value by a third or more.", "A separate calculation of its harmonic spectrum, by frozen waves, found no imaginary mode at its own wavevectors."]}, "run_times": {"this_property": ["Drawing of randomly displaced supercells: 3 s on 4 vCPUs (AMD EPYC).", "r²SCAN single point, 84 runs: from 7 s (80 atoms, 4 k-points) to 28 s (80 atoms, 6 k-points) on 16 vCPUs, summing to 18 min.", "r²SCAN single point, 62 runs: from 11 s (48 atoms, 4 k-points) to 37 s (64 atoms, 4 k-points) on 4 vCPUs (AMD EPYC), summing to 21 min.", "r²SCAN DFPT permittivity and Born charges with their ground state (16 atoms, 80 k-points, further k-points of its own for the field's response): 23 s on 16 vCPUs (AMD EPYC).", "phono3py and FourPhonon, phonon Boltzmann transport with three-phonon scattering and randomly sampled four-phonon processes, after a fit of force constants to given forces (16 atoms, 441 three-phonon q-points): 10 min on 16 vCPUs (Intel Xeon).", "Together these used 9.1 vCPU-hours."]}}